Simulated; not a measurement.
{"material": "La₀.₅Y₀.₅ScO₃/K₀.₅Na₀.₅TaO₃ on La₀.₅Y₀.₅ScO₃(001)", "family": "junctions of perovskite oxides", "design": {"substrate": "La0.5Y0.5ScO3", "face": "001", "first": "La0.5Y0.5ScO3", "second": "K0.5Na0.5TaO3"}, "junction": "La₀.₅Y₀.₅ScO₃/K₀.₅Na₀.₅TaO₃ on La₀.₅Y₀.₅ScO₃(001)", "structure": "perovskite", "substrate": "La₀.₅Y₀.₅ScO₃", "face": "(001)", "method": {"program": "dft", "version": "0.2.0 for most permittivities and relaxations of superlattices", "settings": "PAW at 520 eV. Each layer is relaxed in r²SCAN as a strained bulk crystal. Its band edges are those of a dielectric-dependent hybrid, which is PBE0 with its share of exact exchange set once to the inverse of the layer's electronic permittivity in r²SCAN. r²SCAN adds the shifts from a finer k-mesh and from spin–orbit coupling. The potentials at the atoms of an r²SCAN superlattice line up the two layers, whose middles are held while the interfaces relax, and the barriers are the mean of its two interfaces'."}, "check_against_measurements": {"summary": "The barrier for holes was compared with five measured junctions (Schafranek et al., 2011; Treske et al., 2015; Baniecki et al., 2017; Kim et al., 2019; Hoffmann et al., 2026), which are too few for a verdict. Two of the five are photoemission values that their authors think 0.3 and 0.4 eV too small, and two more junctions were left out since laboratories disagree. Its mean error was 0.58 eV in a value, more than the measured values' mean size of 0.34 eV, and 0.43 eV in a change between two junctions, which beats predicting no change (0.73 eV) only through one of the five. Two barriers calculated as 1.1 eV were measured as 0.16 and 0.30 eV, and one calculated as −0.54 eV as 0.15 eV. HSE06, which hadn't been chosen beforehand, did better on the same five, with 0.37 eV in a value and 0.16 eV in a change. The barrier for electrons did worse than predicting no change, with a mean error of 1.2 eV on six junctions, whose values were derived from valence offsets and gaps, or from tunnelling fits that their authors call underestimates (Kim et al., 2017 and 2019; Cho et al., 2021). Alloys and the gaps are unchecked.", "properties": {"barrier for holes": {"bar": "missed, with too few cases, an error in a change of 0.43 eV, against a bar of 0.35 and 0.73 for predicting no change, and an error in a value of 0.58 eV, against a bar of 0.17", "least_change_taken_as_resolved": "0.75 eV"}}, "failed": {"barrier for electrons": "an error in a change of 0.83 eV, against a bar of 0.13 and 0.27 for predicting no change"}}, "warnings": "An alloy is one small ordered cell, the interfaces are undoped, and the atoms don't vibrate. Whether a layer could be grown, or would relax its strain, separate or take another structure, is untested. Each bulk layer keeps a centre of inversion, so a ferroelectric is calculated unpolarised. The superlattice's free planes can polarise. In five junctions with a titanate, barring their moves in the plane changed the r²SCAN line-up by up to 0.05 eV. Relaxed in the DFT code's r²SCAN, eleven alloys' lattice constants lay from 0.1% below to 0.8% above the interpolated ones, so an alloy's strains can be out by that much. Two B cations in equal amounts are in rock-salt order, whose gap may be far from a random alloy's. The layers share an AO plane at one interface and a BO₂ plane at the other, and the barriers are the mean of the two. Those planes leave no charge even where the cations' valences differ, so any electron gas is left out.", "definitions": "The barrier for electrons is the second layer's conduction edge less the first's, and that for holes is the first's valence edge less the second's. Of the four methods, the last is the result, and the only one that the check against measurements speaks of. The substrate only sets the lattice in the plane. Strain is positive under tension, against a lattice that in an alloy is interpolated linearly between calculated ones.", "barriers_from_the_first_layer_into_the_second_eV": {"r²SCAN": {"electrons": -2.0, "holes": 0.094}, "HSE06": {"electrons": -2.326, "holes": 0.072}, "dielectric-dependent hybrid": {"electrons": -2.333, "holes": -0.007}, "that hybrid with spin–orbit coupling": {"electrons": -2.481, "holes": 0.011}}, "calculated_alignment": "between straddling and staggered, as one barrier is under 0.1 eV", "layers": [{"material": "La₀.₅Y₀.₅ScO₃", "is_an_ordered_model_of_an_alloy": true, "strains_along_the_cell_vectors_in_the_plane_percent": [0.0, 0.0], "principal_strains_in_the_plane_percent": [0.0, 0.0], "strain_along_the_growth_percent": 0.28, "mean_bonds_A": {"Sc–O": 2.104}, "mean_B_O_B_angles_degrees": {"in the plane": 145.0, "across the plane": 142.2}, "electronic_permittivity_r2scan": 4.5, "share_of_exact_exchange": 0.222, "orbitals_of_the_edges_r2scan": {"valence": {"O 2p": 0.952, "La 5p": 0.012, "La 5d": 0.012, "Y 4d": 0.015}, "conduction": {"O 2p": 0.038, "Sc 3d": 0.688, "La 5d": 0.098, "La 4f": 0.153, "Y 4d": 0.023}}, "gap_eV": {"r²SCAN": 4.562, "HSE06": 5.861, "dielectric-dependent hybrid": 6.325, "that hybrid with spin–orbit coupling": 6.313}, "structure_before_relaxing_A": {"symbols": ["O", "O", "O", "O", "O", "O", "O", "O", "O", "O", "O", "O", "Sc", "Sc", "Sc", "Sc", "La", "Y", "La", "Y"], "cell": [[5.653, 0.0, 0.0], [0.0, 5.653, 0.0], [0.0, 0.0, 7.995]], "positions": [[1.271925, 1.554575, -0.199864], [4.098425, 1.271925, 0.199864], [1.554575, 4.381075, -0.199864], [4.381075, 4.098425, 0.199864], [0.282666, 0.0, 1.99875], [2.543834, 2.8265, 1.99875], [1.271925, 1.554575, 4.197364], [4.098425, 1.271925, 3.797636], [1.554575, 4.381075, 4.197364], [4.381075, 4.098425, 3.797636], [-0.282666, 0.0, 5.99625], [3.109166, 2.8265, 5.99625], [0.0, 0.0, 0.0], [2.8265, 2.8265, 0.0], [0.0, 0.0, 3.9975], [2.8265, 2.8265, 3.9975], [2.8265, 0.0, 1.99875], [0.0, 2.8265, 1.99875], [2.8265, 0.0, 5.99625], [0.0, 2.8265, 5.99625]]}, "structure_after_relaxing_A": {"symbols": ["O", "O", "O", "O", "O", "O", "O", "O", "O", "O", "O", "O", "Sc", "Sc", "Sc", "Sc", "La", "Y", "La", "Y"], "cell": [[5.653, 0.0, 0.0], [0.0, 5.653, 0.0], [0.0, 0.0, 8.017185]], "positions": [[1.106468, 1.728675, 7.497198], [3.967529, 1.140489, 0.43482], [1.685471, 4.512511, 7.582365], [4.546532, 3.924325, 0.519987], [0.558162, 0.320063, 2.004296], [2.11517, 2.987919, 2.004296], [1.106468, 1.728675, 4.52858], [3.967529, 1.140489, 3.573772], [1.685471, 4.512511, 4.443413], [4.546532, 3.924325, 3.488605], [5.094838, -0.320063, 6.012889], [3.53783, 2.665081, 6.012889], [-0.0, -0.0, 0.0], [2.8265, 2.8265, 0.0], [-0.0, -0.0, 4.008592], [2.8265, 2.8265, 4.008592], [2.876827, -0.260937, 2.004296], [-0.089984, 2.540312, 2.004296], [2.776173, 0.260937, 6.012889], [0.089984, 3.112688, 6.012889]]}}, {"material": "K₀.₅Na₀.₅TaO₃", "is_an_ordered_model_of_an_alloy": true, "strains_along_the_cell_vectors_in_the_plane_percent": [1.54, 1.54], "principal_strains_in_the_plane_percent": [1.54, 1.54], "strain_along_the_growth_percent": 0.51, "mean_bonds_A": {"Ta–O": 1.992}, "mean_B_O_B_angles_degrees": {"in the plane": 179.0, "across the plane": 180.0}, "electronic_permittivity_r2scan": 4.81, "share_of_exact_exchange": 0.208, "orbitals_of_the_edges_r2scan": {"valence": {"O 2p": 1.0}, "conduction": {"Ta 5d": 0.999}}, "gap_eV": {"r²SCAN": 2.656, "HSE06": 3.607, "dielectric-dependent hybrid": 3.986, "that hybrid with spin–orbit coupling": 3.844}, "structure_before_relaxing_A": {"symbols": ["O", "O", "O", "O", "O", "O", "O", "O", "O", "O", "O", "O", "Ta", "Ta", "Ta", "Ta", "K", "Na", "K", "Na"], "cell": [[5.653, 0.0, 0.0], [0.0, 5.653, 0.0], [0.0, 0.0, 7.800916]], "positions": [[1.271925, 1.554575, -0.195021], [4.098425, 1.271925, 0.195021], [1.554575, 4.381075, -0.195021], [4.381075, 4.098425, 0.195021], [0.282653, 0.0, 1.950229], [2.543847, 2.8265, 1.950229], [1.271925, 1.554575, 4.095479], [4.098425, 1.271925, 3.705437], [1.554575, 4.381075, 4.095479], [4.381075, 4.098425, 3.705437], [-0.282653, 0.0, 5.850687], [3.109153, 2.8265, 5.850687], [0.0, 0.0, 0.0], [2.8265, 2.8265, 0.0], [0.0, 0.0, 3.900458], [2.8265, 2.8265, 3.900458], [2.8265, 0.0, 1.950229], [0.0, 2.8265, 1.950229], [2.8265, 0.0, 5.850687], [0.0, 2.8265, 5.850687]]}, "structure_after_relaxing_A": {"symbols": ["O", "O", "O", "O", "O", "O", "O", "O", "O", "O", "O", "O", "Ta", "Ta", "Ta", "Ta", "K", "Na", "K", "Na"], "cell": [[5.653, 0.0, 0.0], [0.0, 5.653, 0.0], [0.0, 0.0, 7.913462]], "positions": [[1.40189, 1.424594, 7.913293], [4.25241, 1.425905, -1.2e-05], [1.40059, 4.227095, 7.913474], [4.25111, 4.228406, 0.000169], [0.00023, 0.000357, 1.978365], [2.826426, 2.8264, 1.978365], [1.40189, 1.424594, 3.9569], [4.25241, 1.425905, 3.956743], [1.40059, 4.227095, 3.956719], [4.25111, 4.228406, 3.956562], [5.65277, -0.000357, 5.935096], [2.826574, 2.8266, 5.935096], [0.0, 0.0, 0.0], [2.8265, 2.8265, 0.0], [0.0, 0.0, 3.956731], [2.8265, 2.8265, 3.956731], [2.826574, -6.7e-05, 1.978365], [-0.00015, 2.82649, 1.978365], [2.826426, 6.7e-05, 5.935096], [0.00015, 2.82651, 5.935096]]}}], "superlattice": {"thicknesses_A": {"K₀.₅Na₀.₅TaO₃": 21.8, "La₀.₅Y₀.₅ScO₃": 26.1}, "atoms_held": [1, 3, 6, 8, 11, 14, 17, 20, 23, 26, 29, 31, 34, 36, 39, 42, 45, 48, 51, 53, 56, 59, 63, 66, 70, 73, 76, 79, 82, 85, 89, 92, 95, 98, 102, 105, 108, 111, 115, 118], "structure_before_relaxing_A": {"symbols": ["O", "O", "O", "O", "O", "O", "O", "O", "O", "O", "O", "O", "O", "O", "O", "O", "O", "O", "O", "O", "O", "O", "O", "O", "O", "O", "O", "O", "O", "O", "O", "O", "O", "Ta", "Ta", "Ta", "Ta", "Ta", "Ta", "Ta", "Ta", "Ta", "Ta", "Ta", "K", "K", "K", "Na", "Na", "Na", "K", "K", "Na", "Na", "Na", "O", "O", "O", "O", "O", "O", "O", "O", "O", "O", "O", "O", "O", "O", "O", "O", "O", "O", "O", "O", "O", "O", "O", "O", "O", "O", "O", "O", "O", "O", "O", "O", "O", "O", "O", "O", "O", "O", "O", "Sc", "Sc", "Sc", "Sc", "Sc", "Sc", "Sc", "Sc", "Sc", "Sc", "Sc", "Sc", "Sc", "La", "La", "La", "Y", "Y", "Y", "La", "La", "La", "La", "Y", "Y", "Y"], "cell": [[5.653, 0.0, 0.0], [0.0, 5.653, 0.0], [0.0, 0.0, 47.817872]], "positions": [[1.40189, 1.424594, 47.817703], [1.40189, 1.424594, 7.913293], [1.40189, 1.424594, 15.826755], [4.25241, 1.425905, 7.91345], [4.25241, 1.425905, 15.826912], [1.40059, 4.227095, 1.2e-05], [1.40059, 4.227095, 7.913474], [1.40059, 4.227095, 15.826936], [4.25111, 4.228406, 7.913631], [4.25111, 4.228406, 15.827093], [0.00023, 0.000357, 1.978365], [0.00023, 0.000357, 9.891827], [0.00023, 0.000357, 17.805289], [2.826426, 2.8264, 1.978365], [2.826426, 2.8264, 9.891827], [2.826426, 2.8264, 17.805289], [1.40189, 1.424594, 3.9569], [1.40189, 1.424594, 11.870362], [1.40189, 1.424594, 19.783824], [4.25241, 1.425905, 3.956743], [4.25241, 1.425905, 11.870205], [4.25241, 1.425905, 19.783667], [1.40059, 4.227095, 3.956719], [1.40059, 4.227095, 11.870181], [1.40059, 4.227095, 19.783643], [4.25111, 4.228406, 3.956562], [4.25111, 4.228406, 11.870024], [4.25111, 4.228406, 19.783486], [5.65277, 5.652643, 5.935096], [5.65277, 5.652643, 13.848558], [2.826574, 2.8266, 5.935096], [2.826574, 2.8266, 13.848558], [2.826574, 2.8266, 21.76202], [-0.0, -0.0, 0.0], [-0.0, -0.0, 7.913462], [-0.0, -0.0, 15.826924], [2.8265, 2.8265, 7.913462], [2.8265, 2.8265, 15.826924], [-0.0, -0.0, 3.956731], [-0.0, -0.0, 11.870193], [-0.0, -0.0, 19.783655], [2.8265, 2.8265, 3.956731], [2.8265, 2.8265, 11.870193], [2.8265, 2.8265, 19.783655], [2.826574, 5.652933, 1.978365], [2.826574, 5.652933, 9.891827], [2.826574, 5.652933, 17.805289], [5.65285, 2.82649, 1.978365], [5.65285, 2.82649, 9.891827], [5.65285, 2.82649, 17.805289], [2.826426, 6.7e-05, 5.935096], [2.826426, 6.7e-05, 13.848558], [0.00015, 2.82651, 5.935096], [0.00015, 2.82651, 13.848558], [0.00015, 2.82651, 21.76202], [1.106468, 1.728675, 23.24633], [1.106468, 1.728675, 31.263515], [1.106468, 1.728675, 39.2807], [3.967529, 1.140489, 24.201137], [3.967529, 1.140489, 32.218322], [3.967529, 1.140489, 40.235507], [3.967529, 1.140489, 0.43482], [1.685471, 4.512511, 23.331497], [1.685471, 4.512511, 31.348682], [1.685471, 4.512511, 39.365867], [4.546532, 3.924325, 24.286304], [4.546532, 3.924325, 32.303489], [4.546532, 3.924325, 40.320674], [4.546532, 3.924325, 0.519987], [0.558162, 0.320063, 25.770613], [0.558162, 0.320063, 33.787798], [0.558162, 0.320063, 41.804983], [2.11517, 2.987919, 25.770613], [2.11517, 2.987919, 33.787798], [2.11517, 2.987919, 41.804983], [1.106468, 1.728675, 28.294897], [1.106468, 1.728675, 36.312082], [1.106468, 1.728675, 44.329267], [3.967529, 1.140489, 27.340089], [3.967529, 1.140489, 35.357274], [3.967529, 1.140489, 43.374459], [1.685471, 4.512511, 28.20973], [1.685471, 4.512511, 36.226915], [1.685471, 4.512511, 44.2441], [4.546532, 3.924325, 27.254922], [4.546532, 3.924325, 35.272107], [4.546532, 3.924325, 43.289292], [5.094838, 5.332937, 21.762021], [5.094838, 5.332937, 29.779206], [5.094838, 5.332937, 37.796391], [5.094838, 5.332937, 45.813576], [3.53783, 2.665081, 29.779206], [3.53783, 2.665081, 37.796391], [3.53783, 2.665081, 45.813576], [-0.0, -0.0, 23.766317], [-0.0, -0.0, 31.783502], [-0.0, -0.0, 39.800687], [2.8265, 2.8265, 23.766317], [2.8265, 2.8265, 31.783502], [2.8265, 2.8265, 39.800687], [2.8265, 2.8265, 0.0], [-0.0, -0.0, 27.774909], [-0.0, -0.0, 35.792094], [-0.0, -0.0, 43.809279], [2.8265, 2.8265, 27.774909], [2.8265, 2.8265, 35.792094], [2.8265, 2.8265, 43.809279], [2.876827, 5.392063, 25.770613], [2.876827, 5.392063, 33.787798], [2.876827, 5.392063, 41.804983], [5.563016, 2.540312, 25.770613], [5.563016, 2.540312, 33.787798], [5.563016, 2.540312, 41.804983], [2.776173, 0.260937, 21.762021], [2.776173, 0.260937, 29.779206], [2.776173, 0.260937, 37.796391], [2.776173, 0.260937, 45.813576], [0.089984, 3.112688, 29.779206], [0.089984, 3.112688, 37.796391], [0.089984, 3.112688, 45.813576]]}, "structure_after_relaxing_A": {"symbols": ["O", "O", "O", "O", "O", "O", "O", "O", "O", "O", "O", "O", "O", "O", "O", "O", "O", "O", "O", "O", "O", "O", "O", "O", "O", "O", "O", "O", "O", "O", "O", "O", "O", "Ta", "Ta", "Ta", "Ta", "Ta", "Ta", "Ta", "Ta", "Ta", "Ta", "Ta", "K", "K", "K", "Na", "Na", "Na", "K", "K", "Na", "Na", "Na", "O", "O", "O", "O", "O", "O", "O", "O", "O", "O", "O", "O", "O", "O", "O", "O", "O", "O", "O", "O", "O", "O", "O", "O", "O", "O", "O", "O", "O", "O", "O", "O", "O", "O", "O", "O", "O", "O", "O", "Sc", "Sc", "Sc", "Sc", "Sc", "Sc", "Sc", "Sc", "Sc", "Sc", "Sc", "Sc", "Sc", "La", "La", "La", "Y", "Y", "Y", "La", "La", "La", "La", "Y", "Y", "Y"], "cell": [[5.653, 0.0, 0.0], [0.0, 5.653, 0.0], [0.0, 0.0, 47.817872]], "positions": [[1.164379, 1.521311, 47.331793], [1.40189, 1.424594, 7.913293], [1.395274, 1.415297, 15.758328], [4.25241, 1.425905, 7.91345], [4.245971, 1.420385, 15.866001], [1.581798, 4.415355, -0.46166], [1.40059, 4.227095, 7.913474], [1.384493, 4.213501, 15.785483], [4.25111, 4.228406, 7.913631], [4.242813, 4.214831, 15.885472], [0.183001, 0.082751, 1.951525], [0.00023, 0.000357, 9.891827], [0.137139, 0.007934, 17.797817], [2.599093, 2.808982, 2.033142], [2.826426, 2.8264, 9.891827], [2.63258, 2.780817, 17.797644], [1.385164, 1.425331, 4.060862], [1.40189, 1.424594, 11.870362], [1.375401, 1.439141, 20.017601], [4.24958, 1.421838, 3.897358], [4.25241, 1.425905, 11.870205], [4.152882, 1.263965, 19.667072], [1.388071, 4.242234, 4.022449], [1.40059, 4.227095, 11.870181], [1.601437, 4.356197, 19.978942], [4.259484, 4.233499, 3.87755], [4.25111, 4.228406, 11.870024], [4.408448, 4.083397, 19.496721], [5.608652, 5.654029, 5.938405], [5.65277, 5.652643, 13.848558], [2.850265, 2.837731, 5.946152], [2.826574, 2.8266, 13.848558], [3.236722, 2.792991, 21.666168], [-0.038987, -0.025386, 0.031798], [0.0, 0.0, 7.913462], [0.021405, 0.055447, 15.822834], [2.8265, 2.8265, 7.913462], [2.825639, 2.870959, 15.826814], [0.057016, -0.02546, 3.987297], [0.0, 0.0, 11.870193], [-0.000421, 0.065334, 19.789247], [2.867045, 2.791706, 3.925833], [2.8265, 2.8265, 11.870193], [2.918028, 2.929414, 19.777797], [2.843389, 5.601557, 2.031252], [2.826574, 5.652933, 9.891827], [2.831525, 5.6755, 17.757134], [5.73562, 2.791379, 2.140267], [5.65285, 2.82649, 9.891827], [5.712304, 2.938773, 17.660763], [2.845766, -0.010309, 5.943545], [2.826426, 6.7e-05, 13.848558], [0.061444, 2.79699, 5.968698], [0.00015, 2.82651, 13.848558], [0.022956, 2.98421, 21.903242], [1.260732, 1.591121, 23.293386], [1.106468, 1.728675, 31.263515], [1.107245, 1.728641, 39.276652], [4.018242, 1.135051, 24.079665], [3.967529, 1.140489, 32.218322], [3.974596, 1.149895, 40.243562], [4.042705, 1.044908, 0.028001], [1.828312, 4.591052, 23.484435], [1.685471, 4.512511, 31.348682], [1.684238, 4.51426, 39.369961], [4.550558, 3.93374, 24.318362], [4.546532, 3.924325, 32.303489], [4.542153, 3.931586, 40.322157], [4.668786, 3.906538, 0.182888], [0.551325, 0.311946, 25.782979], [0.558162, 0.320063, 33.787798], [0.555568, 0.329745, 41.801062], [2.121643, 2.969841, 25.784297], [2.11517, 2.987919, 33.787798], [2.110095, 2.974101, 41.794333], [1.121047, 1.725405, 28.305714], [1.106468, 1.728675, 36.312082], [1.093663, 1.728911, 44.359893], [3.993039, 1.165786, 27.314763], [3.967529, 1.140489, 35.357274], [3.95433, 1.119962, 43.404935], [1.68737, 4.510353, 28.217825], [1.685471, 4.512511, 36.226915], [1.716555, 4.540277, 44.168067], [4.551765, 3.931871, 27.267509], [4.546532, 3.924325, 35.272107], [4.550092, 3.919152, 43.293545], [5.285964, 5.449867, 21.666654], [5.09407, 5.336649, 29.783143], [5.094838, 5.332937, 37.796391], [5.191679, 5.343143, 45.818696], [3.54382, 2.662388, 29.784], [3.53783, 2.665081, 37.796391], [3.47549, 2.715337, 45.781332], [0.068305, -0.041237, 23.792163], [0.0, 0.0, 31.783502], [-0.000968, 0.004778, 39.794165], [2.791439, 2.818738, 23.80027], [2.8265, 2.8265, 31.783502], [2.824926, 2.825856, 39.795525], [2.907404, 2.845824, 0.014779], [0.007858, 0.002916, 27.777272], [0.0, 0.0, 35.792094], [0.016357, -0.011065, 43.782581], [2.83483, 2.833248, 27.779374], [2.8265, 2.8265, 35.792094], [2.804418, 2.819998, 43.798228], [2.901887, 5.404714, 25.741634], [2.876827, 5.392063, 33.787798], [2.877142, 5.385426, 41.804856], [5.561202, 2.541859, 25.777835], [5.563016, 2.540312, 33.787798], [5.556026, 2.545534, 41.796319], [2.800209, 0.240646, 21.888089], [2.77587, 0.262513, 29.778771], [2.776173, 0.260937, 37.796391], [2.78732, 0.233063, 45.777955], [0.09395, 3.115348, 29.77466], [0.089984, 3.112688, 37.796391], [0.042457, 3.068455, 45.880472]]}}, "run_times": ["r²SCAN relaxation of a strained layer in the DFT code, 4 runs (20 atoms): 39 to 138 s each on 16 vCPUs (AMD EPYC, Intel Xeon).", "r²SCAN bands and permittivity of a strained layer in the DFT code, 2 runs (20 atoms): 60 to 88 s each on 16 vCPUs (AMD EPYC).", "r²SCAN, HSE06, dielectric-dependent hybrid and spin–orbit levels of a strained layer in the DFT code, 2 runs (20 atoms): 155 to 209 s each on 16 vCPUs (AMD EPYC, Intel Xeon).", "r²SCAN relaxation of the superlattice (120 atoms): 199 s on 16 vCPUs (AMD EPYC)."]}